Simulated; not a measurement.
{"formula": "Tl2CdMnBr6", "space_group": "R-3", "property": "relaxed structure and formation energy", "method": {"name": "r²SCAN+U+rVV10 (U = 1.7 eV on Mn)", "program": "our DFT code", "known_error": "On oxides and halides with a U in our tests, it missed measured formation enthalpies by 0.03 eV per atom and volumes by 2% on average. Its competing phases and elements may have used any of our builds. Put on one zero, their energies agreed within 0.13 meV per atom in nine of ten, but about one magnetic run in fifty ended in another state."}, "notes": ["A learned potential took the relaxation's first steps, and DFT finished it. No distortion of lower symmetry was looked for, except any that an order of spins or orbitals brings, so the crystal may be unstable against one.", "The values with spin–orbit coupling rest on a further run, with no atom moved and the spins started along c. All the others leave it out. In our tests on six compounds, our DFT code and VASP differed by 0.01 eV per atom on average in the coupling's effect on the formation energy.", "The hull is built from a list of measured and predicted phases of these elements, in the same method. Most of those were relaxed by a learned potential and then loosely by DFT, which in a few left the potential's cell as it was.", "The energies of the metals with a U, and of O₂, F₂ and Cl₂, each have a shift that is fitted to measured formation enthalpies.", "Through its 9 Br, Tl shares faces with 1 Cd and 1 Mn, edges with 6 Tl, 3 Cd and 3 Mn, and corners with 6 Tl. Through its 6 Br, Cd shares faces with 2 Tl, edges with 6 Tl, and corners with 6 Mn. Through its 6 Br, Mn shares faces with 2 Tl, edges with 6 Tl, and corners with 6 Cd.", "Our list of phases has no other structure of this formula, so none was compared.", "Its gap is called direct or indirect in the zone of the magnetic cell, which is twice as large as the crystal's primitive cell and folds its bands.", "In our tests on five chlorides and bromides, the gap in r²SCAN with a U was up to 1.5 eV too narrow.", "r²SCAN+U+rVV10 can choose the wrong magnetic order, or give one to a crystal that really has none."], "structure": {"cell": {"a": 7.608, "c": 17.936}, "sites": [["Tl", "6c", 0, 0, 0.2531], ["Cd", "3a", 0, 0, 0], ["Mn", "3b", 0, 0, 0.5], ["Br", "18f", 0.007, 0.4345, 0.2495]], "relaxed_in": "r²SCAN+U+rVV10 (U = 1.7 eV on Mn)", "before_relaxation": {"source": "a calculated one from the Alexandria database", "space_group": "R-3", "cell": {"a": 7.706, "c": 18.396}, "sites": [["Tl", "6c", 0, 0, 0.2656], ["Cd", "3a", 0, 0, 0], ["Mn", "3b", 0, 0, 0.5], ["Br", "18f", 0.0112, 0.437, 0.2495]]}}, "values": {"formation_energy_eV_per_atom": -1.046, "energy_above_hull_meV_per_atom": 51, "band_gap_eV": 2.45, "gap_is_direct": true, "least_direct_gap_eV": 2.45, "density_g_per_cm3": 5.85, "volume_Å3_per_atom": 29.97, "magnetic_order": "antiferromagnetic", "kind_of_order_is_decided_in_this_method": true, "net_moment_μB_per_formula_unit": 0.0, "formation_energy_with_spin_orbit_eV_per_atom": -1.006, "band_gap_with_spin_orbit_eV": 2.43, "dimensions_of_bonding": 3, "is_polar": false, "nearest_neighbours_Å": {"Mn–Br": 2.67, "Cd–Br": 2.75, "Tl–Br": 3.28}, "neighbours": {"Tl": "9 Br (3 at 3.28, 3 at 3.68 and 3 at 3.81 Å) [3 more Br at 4.33 Å]", "Cd": "6 Br at 2.75 Å [CdBr₆ octahedron]", "Mn": "6 Br at 2.67 Å [MnBr₆ octahedron]", "Br": "1 Mn at 2.67 Å, 1 Cd at 2.75 Å (Mn–Br–Cd 158°) and 3 Tl (1 at 3.28, 1 at 3.68 and 1 at 3.81 Å)"}, "lowest_mixture_of_other_formulas": [{"formula": "TlCdBr3", "space_group": "Pnma", "share_of_atoms": 0.5, "formation_energy_eV_per_atom": -1.033, "structure_is_from": "the Materials Project"}, {"formula": "TlMnBr3", "space_group": "Pnma", "share_of_atoms": 0.5, "formation_energy_eV_per_atom": -1.159, "structure_is_by_analogy": true}], "energy_above_that_mixture_meV_per_atom": 51}, "notes_on_the_results": {"notes": ["The formation energy is relative to hcp Tl, hcp Cd, Mn's fitted energy and solid Br₂.", "Occupations of the d shells' natural orbitals, out of 1 for each spin, with U = 1.7 eV on Mn: Mn, majority 1.00 × 3, 0.99 × 2 and minority 0.10 × 2, 0.03 × 3."]}, "run_times": {"relaxation_and_ground_state": ["The learned potential PET-OMat, first guess at the structure, which DFT may not use (10 atoms): 11 s on 4 vCPUs (AMD EPYC).", "Our DFT code, r²SCAN+U+rVV10 single point, 4 runs (10 atoms, spin-polarised): from 8 s (3×3×3 k-mesh, light settings) to 13 s (4×4×4 k-mesh, light settings) on 4 vCPUs (Intel Xeon), summing to 43 s.", "Our DFT code, r²SCAN+U+rVV10 single point, 3 runs (20 atoms, spin-polarised, light settings): from 6 s (25 k-points) to 16 s (32 k-points) on 16 vCPUs, summing to 28 s.", "Our DFT code, r²SCAN+U+rVV10 relaxation, 4 runs (spin-polarised): from 14 s (10 atoms, 5×5×5 k-mesh, 2 steps) to 98 s (20 atoms, 108 k-points, 3 steps) on 16 vCPUs (Intel Xeon), summing to 2.5 min.", "Our DFT code, r²SCAN+U+rVV10 single point with band energies, 3 runs (20 atoms, spin-polarised): from 9 s (12 k-points, bands at 11 k-points) to 1.8 min (108 k-points, bands at 73 k-points) on 16 vCPUs, summing to 2.2 min.", "Our DFT code, r²SCAN+U+rVV10+SOC single point with band energies (20 atoms, 12 k-points, bands at 11 k-points): 71 s on 16 vCPUs (Intel Xeon).", "Together these used 1.7 vCPU-hours."]}}